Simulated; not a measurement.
{"formula": "NH4PdCl3", "space_group": "P-4m2", "property": "electric field gradients and quadrupole couplings", "method": {"name": "r²SCAN", "program": "dft", "known_error": "In our tests on 74 crystals, none a known magnet or with a U, 83 quadrupole couplings lay typically 10% from the measured ones, but small ones can be far off, and in four salts with nearly degenerate d orbitals Fe's Mössbauer splittings were mostly 1.6 to 3 times too large."}, "notes": ["The gradients are for atoms at rest. Vzz is the tensor's principal value of largest size. A coupling is the size of eQVzz/h, for the isotope's tabulated quadrupole moment Q (Stone, IAEA, INDC(NDS)-0833, 2021). A site's number counts its element's sites in the structure's order.", "The gradients are those of the magnetic state, whose order, uneven filling of the orbitals or slight distortion can give a site a gradient or an asymmetry that the structure's symmetry forbids. Where it makes a site's atoms differ, the largest is given. An NQR line leaves out the hyperfine field of that order, which would split it.", "Our tests had no ²H, and no ¹⁴N in a molecule. Where water or a CH₃, NH₃ or NH₄ group turns, a measured coupling is an average, and can be far smaller.", "The remaining notes are on the crystal's structure and ground state.", "r²SCAN can choose the wrong magnetic order, or give one to a crystal that really has none."], "caution": "The crystal's structure or ground state is in some doubt; see the notes after the results.", "structure": {"cell": {"a": 4.969, "c": 4.924}, "sites": [["N", "1a", 0, 0, 0], ["H", "4j", 0.1682, 0, 0.1209], ["Pd", "1c", 0.5, 0.5, 0.5], ["Cl", "1b", 0.5, 0.5, 0], ["Cl", "2g", 0, 0.5, 0.5135]], "relaxed_in": "r²SCAN", "starting_structure": "a calculated one from the Alexandria database"}, "values": {"sites": {"N": {"Vzz_1e21_V_per_m2": 0.053, "asymmetry": 0.0, "isotope": "14N", "quadrupole_coupling_size_MHz": 0.026, "highest_NQR_line_MHz": 0.02}, "H": {"Vzz_1e21_V_per_m2": 3.05, "asymmetry": 0.0, "isotope": "2H", "quadrupole_coupling_size_MHz": 0.211, "highest_NQR_line_MHz": 0.158}, "Pd": {"Vzz_1e21_V_per_m2": null}, "Cl1": {"Vzz_1e21_V_per_m2": 23.9, "asymmetry": 0.0, "Vzz_axis": "along c (towards a neighbouring Pd)", "isotope": "35Cl", "quadrupole_coupling_size_MHz": 47.3, "highest_NQR_line_MHz": 23.7}, "Cl2": {"Vzz_1e21_V_per_m2": 22.0, "asymmetry": 0.02, "Vzz_axis": "at right angles to c (towards a neighbouring Pd)", "isotope": "35Cl", "quadrupole_coupling_size_MHz": 43.5, "highest_NQR_line_MHz": 21.7}}}, "ground_state": {"method": "r²SCAN", "program": "dft", "energy_above_hull_meV_per_atom": 12, "magnetic_order": "antiferromagnetic"}, "notes_on_the_results": {"notes": ["In 10²¹ V/m², Vzz comes out as −0.98 (asymmetry 0.00) at Pd. That isn't given as a value, since it's what is left of large parts that cancel, on which our codes have disagreed.", "By Löwdin's projections, Cl1's p orbital along the axis of Vzz holds 1.59 electrons, and the two across it 1.97 each on average; Cl2's p orbital along the axis of Vzz holds 1.61 electrons, and the two across it 1.95 each on average. These counts move charge from anions to cations, so they compare only between sites with like neighbours, and to about 0.03 electron. In our tests such counts followed large changes of a gradient, but not always those of about 10%.", "The remaining notes are on the crystal's structure and ground state.", "Without a U, the gap in r²SCAN of a compound with moments on an open d shell can be several times too narrow."]}, "run_times": {"this_property": ["r²SCAN single point with electric field gradients (18 atoms, 192 k-points, spin-polarised): 12 s on 16 vCPUs (Intel Xeon).", "r²SCAN single point (18 atoms, 192 k-points, spin-polarised): 19 s on 16 vCPUs (Intel Xeon).", "Together these used 8.3 vCPU-minutes."]}}